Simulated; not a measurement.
{"material": "amorphous Si₅₆B₄₄ oxynitride with 54% N", "family": "silicate glasses and oxynitrides", "design": {"base": "Si", "second": "B", "second_percent": 44, "third": null, "third_percent": 0, "fourth": null, "fourth_percent": 0, "nitrogen": 54}, "nominal_atomic_percent": {"B": 18.32, "N": 31.51, "O": 26.85, "Si": 23.32}, "method": "The learned potential PET-MAD-S 1.6 cooled 6 melts of about 99 atoms (starting temperature 3400 to 4200 K) at 93 to 120 K/ps, with its pressure corrected to DFT's, to 45% of their starting temperature, and then to 300 K in a few ps. r²SCAN+rVV10 then relaxed each glass's atoms and volume at 0 K. Springs kept the hot anions from pairing. So fast a quench leaves more disorder than a real glass has, and the composition may really crystallise or unmix. VASP then calculated the cells in r²SCAN+rVV10 at one k-point, without spin. A cell counts as relaxed if no force is over 0.15 eV/Å. A learned potential proposes how the ions follow a strain or a field, and directions in which it slides are pinned. That can leave one cell's modulus a fifth too high. The moduli are Voigt's averages, an upper bound. Neighbours are counted within 1.32 times the cation's usual distance to its three nearest anions, and their means are over the cations. The mean bond length averages each kind of bond's median. The formation energy is from the elements' crystals and molecules, whose runs had their own cutoff and k-meshes, with no correction. The electrons' responses are plain r²SCAN's. The spectrum is of independent electrons on a finer mesh, with the empty bands raised by HSE06's shift. Tauc's line is fitted where α is 30,000 to 200,000 per cm, and no gap is given where it ends well below the cells' lowest transitions. The index is at 633 nm, from ε∞ in a finite field, with that spectrum's dispersion.", "check_against_measurements": {"summary": "Against measurements on dense films and bulk glasses of oxides and oxynitrides, this method's mean error, and its root-mean-square error in a change, were: density 1% low and 5% (45 cases); Young's modulus 18% low and 21% (29 cases); index 1% high and 3% (34 cases); dielectric constant κ 3% low and 37% (76 cases); Tauc gap 13% low and 23% (31 cases, and 1 with no value). Over amorphous materials of all sorts, they were 1% high and 2% for 50 bond lengths, and 1% high and 13% for 53 coordination numbers. No formation energy or thermal conductivity was compared.", "properties": {"density": {"bar": "met", "least_change_taken_as_resolved": "12%"}, "Young's modulus": {"bar": "missed, with an error in a change of 21% (23% among films), against a bar of 11% and 64% for predicting no change", "least_change_taken_as_resolved": "26%"}, "refractive index": {"bar": "missed, with an error in a change of 4.1% among films, against a bar of 3.5% and 19% for predicting no change", "least_change_taken_as_resolved": "7%"}, "dielectric constant κ": {"bar": "missed, with an error in a change of 37% (45% among films), against a bar of 15% and 90% for predicting no change", "least_change_taken_as_resolved": "57%"}, "Tauc gap": {"bar": "missed, with an error in a change of 23%, against a bar of 9% and 39% for predicting no change", "least_change_taken_as_resolved": "26%"}, "mean bond length": {"bar": "missed, with an error in a change of 2.7% among films, against a bar of 2% and 22% for predicting no change", "least_change_taken_as_resolved": "4%"}, "mean coordination number": {"bar": "missed, with an error in a change of 13% (15% among films), against a bar of 10% and 69% for predicting no change", "least_change_taken_as_resolved": "17%"}}}, "density_g_per_cm3": {"mean": 2.563, "standard_error": 0.038, "cells": 6}, "youngs_modulus_gpa": {"mean": 154.376, "standard_error": 6.165, "cells": 6}, "refractive_index": {"mean": 1.784, "standard_error": 0.006, "cells": 4}, "static_dielectric_constant": {"mean": 5.894, "standard_error": 0.106, "cells": 4}, "tauc_gap_ev": {"mean": 4.993, "standard_error": 0.1, "cells": 4}, "mean_coordination": {"mean": 3.567, "standard_error": 0.017, "cells": 6}, "mean_bond_length_angstrom": {"mean": 1.598, "standard_error": 0.002, "cells": 6}, "formation_energy_ev_per_atom": {"mean": -1.736, "standard_error": 0.008, "cells": 6}, "reuss_lower_bound_on_youngs_modulus_gpa": 146.408, "neighbours": {"B": {"N": {"number": 2.174, "median_distance_angstrom": 1.462}, "O": {"number": 0.826, "median_distance_angstrom": 1.378}}, "N": {"B": {"number": 1.267, "median_distance_angstrom": 1.462}, "Si": {"number": 1.717, "median_distance_angstrom": 1.735}}, "O": {"B": {"number": 0.566, "median_distance_angstrom": 1.378}, "Si": {"number": 1.465, "median_distance_angstrom": 1.632}}, "Si": {"N": {"number": 2.326, "median_distance_angstrom": 1.735}, "O": {"number": 1.688, "median_distance_angstrom": 1.632}}}, "spectrum": {"note": "Near and below the gap it includes the defect states that so fast a quench leaves.", "photon_energy_ev": [4.0, 4.5, 5.0, 5.5, 6.0, 6.5, 7.0, 7.5, 8.0], "epsilon_2": [0.0, 0.011, 0.043, 0.153, 0.331, 0.75, 1.117, 1.576, 1.778]}, "notes_on_the_results": {"remarks": ["HSE06's highest filled and lowest empty levels at Γ, which may be a defect's, lie 4.87, 4.29, 4.51, 5.00 eV apart in the cells. It puts the six levels on each side of the gap 0.94 eV further apart, on average, than r²SCAN does.", "Tauc's line is fitted to the cells' mean r²SCAN spectrum of independent electrons, raised by that much, where α is 30,000 to 200,000 cm⁻¹. α first reaches 10,000 cm⁻¹ at 5.30 eV and 100,000 cm⁻¹ at 6.35 eV.", "The cells' own indices are 1.801, 1.782, 1.780, 1.773, and those cells' mean density is 2.595 g/cm³."]}, "run_times": ["melt and quench on the learned potential PET-MAD-S 1.6 (with VASP's single points, to correct its pressure), 6 runs (96 to 103 atoms): 6,275 to 7,249 s each on 4 vCPUs (AMD EPYC).", "r²SCAN+rVV10 relaxation in VASP, 6 runs (96 to 103 atoms): 212 to 2,183 s each on 16 vCPUs (AMD EPYC, Intel Xeon).", "r²SCAN response to a field in VASP, 4 runs (96 to 101 atoms): 585 to 920 s each on 16 vCPUs (AMD EPYC, Intel Xeon).", "r²SCAN+rVV10 force constants in VASP, 4 runs (96 to 101 atoms): 418 to 1,001 s each on 16 vCPUs (AMD EPYC).", "r²SCAN+rVV10 elastic constants in VASP, 6 runs (96 to 103 atoms): 452 to 676 s each on 16 vCPUs (AMD EPYC, Intel Xeon).", "HSE06 levels in VASP, 4 runs (96 to 101 atoms): 59 to 152 s each on 16 vCPUs (AMD EPYC, Intel Xeon).", "r²SCAN optical spectrum in VASP, 4 runs (96 to 101 atoms): 306 to 554 s each on 16 vCPUs (AMD EPYC, Intel Xeon)."]}